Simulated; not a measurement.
{"formula": "Ca3Ga3TaSi2O14", "space_group": "P321", "property": "relaxed structure and ground state", "method": {"name": "r²SCAN+D3", "program": "dft", "in_general": "The crystal is relaxed with density functional theory in a plane-wave PAW code, using r²SCAN+D3, with spin. That is r²SCAN, a meta-GGA functional, with the D3(BJ) correction for dispersion forces. DFT starts from a learned potential's guess (PET-MAD or PET-OMat) where that lies near the starting structure, and from the starting structure too where the guess goes far. A few collinear magnetic orders are tried wherever a moment survives, and the relaxation keeps the starting symmetry unless such an order lowers it. All this is at 0 K, for perfectly ordered crystals, without zero-point energy, spin–orbit coupling or a Hubbard U. D3 adds an attraction between pairs of atoms, whose strength goes by their elements and their numbers of neighbours. It is used with Becke–Johnson damping and without its three-body term. D4 has one, but its pair terms differ too, since they depend on charges and have other fitted numbers. In the binding between layers, chains or molecules, that difference outweighed the triples in about half of 38 crystals that we compared. For some elements the pairs' strength can change abruptly with the number of neighbours, which put steps of up to 75 meV per atom in the energies of their measured crystals as we scaled the cells. Such steps turned up with Cr, Mn, Fe, Co, Ni, Ge, Mo, Tc, Ru, Pd, In, Sn, W, Re, Tl and Pb, though seldom with some of them."}, "values": {"volume_Å3_per_atom": 12.18, "density_g_per_cm3": 4.69, "formation_energy_eV_per_atom": -2.943, "band_gap_eV": 4.8, "least_direct_gap_eV": 4.88, "magnetic_order": "none"}, "structure": {"cell": {"a": 8.068, "c": 4.967}, "sites": [["Ca", "3e", 0.4243, 0, 0], ["Ga", "3f", 0.7458, 0, 0.5], ["Ta", "1a", 0, 0, 0], ["Si", "2d", "1/3", "2/3", 0.5515], ["O", "2d", "1/3", "2/3", 0.2302], ["O", "6g", 0.0832, 0.2254, 0.2367], ["O", "6g", 0.1554, 0.6797, 0.6914]], "relaxed_in": "r²SCAN+D3", "starting_structure": "a measured one from the Crystallography Open Database", "before_relaxation": {"space_group": "P321", "cell": {"a": 8.108, "c": 4.985}, "sites": [["Ca", "3e", 0.4241, 0, 0], ["Ga", "3f", 0.7457, 0, 0.5], ["Ta", "1a", 0, 0, 0], ["Si", "2d", "1/3", "2/3", 0.5502], ["O", "2d", "1/3", "2/3", 0.2305], ["O", "6g", 0.0849, 0.225, 0.2367], ["O", "6g", 0.1572, 0.6806, 0.6871]]}}, "measured": ["Measured at an unlisted temperature: a = 8.108 Å and c = 4.985 Å (Zeitschrift für Kristallographie - New Crystal Structures 218, 389, 2003; COD 8100499). The relaxed volume is 1.3% smaller. In the measured cell, the relaxed fractional coordinates put every atom within 0.03 Å of its measured place."], "notes_on_the_results": {"notes": ["Relaxed Ca₃Ga₃TaSi₂O₁₄: space group P321, 23 atoms in the primitive cell, 12.18 Å³ per atom, 4.69 g/cm³", "Neighbours: Ca has 8 O (4 at 2.34 to 2.36 and 4 at 2.67 to 2.85 Å). Ga has 4 O (2 at 1.83 and 2 at 1.85 Å) [GaO₄ tetrahedron, angles 102 to 128°]. Ta has 6 O at 1.98 Å [TaO₆ octahedron, angles 83 to 102°]. Si has 4 O (1 at 1.60 and 3 at 1.65 Å) [SiO₄ tetrahedron, angles 103 to 115°]. O1 has 1 Si at 1.60 Å and 3 Ca at 2.67 Å. O2 has 1 Ga at 1.83 Å, 1 Ta at 1.98 Å (Ga–O–Ta 115°) and 1 Ca at 2.34 Å. O3 has 1 Si at 1.65 Å, 1 Ga at 1.85 Å (Si–O–Ga 123°) and 2 Ca at 2.36 and 2.85 Å. The shortest Ga–Si distance is 3.07 Å, Ga–Ta 3.22 Å, Ca–Si 3.28 Å, Ca–Ta 3.42 Å, Ga–Ga 3.55 Å and Ca–Ga 3.59 Å.", "Formation energy: −2.943 eV per atom, from fcc Ca (space group Fm-3m), α-Ga (space group Cmce), bcc Ta (space group Im-3m), Si (space group Fd-3m) and O₂ molecules.", "Magnetism: no moments survive from a start with parallel spins.", "Band gap (r²SCAN+D3): 4.80 eV, indirect, from a point near k = (0, 0, 0.33) to Γ. The least direct gap is 4.88 eV, at Γ. Here k is in the reciprocal axes of the conventional cell."]}, "run_times": {"this_calculation": ["The learned potential PET-MAD, first guess at the structure, which DFT may not use (23 atoms): 10 s on 4 vCPUs (AMD EPYC).", "r²SCAN+D3 single point, 2 runs (23 atoms): 34 s (36 k-points, spin-polarised) and 54 s (180 k-points) on 4 vCPUs (AMD EPYC).", "r²SCAN+D3 relaxation (23 atoms, 36 k-points, 6 steps): 85 s on 4 vCPUs (AMD EPYC).", "r²SCAN+D3 single point with band energies (23 atoms, 36 k-points, bands at 55 k-points): 13 s on 16 vCPUs (AMD EPYC).", "r²SCAN+D3 single point with band energies (23 atoms, 36 k-points, bands at 9 k-points): 32 s on 4 vCPUs (Intel Xeon).", "s-dftd3, D3 dispersion energies at several volumes (23 atoms): 1 s on 4 vCPUs (AMD EPYC).", "Together these used 18 vCPU-minutes."]}}